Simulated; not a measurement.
{"formula": "Y2CoAgC", "space_group": "P4/mmm", "property": "magnetic ordering temperature, exchange couplings and magnons", "method": {"name": "r²SCAN linear response, with a classical Monte Carlo", "program": "The DFT code and UppASD 6.0.2"}, "notes": ["The spins are turned slightly, with all the electrons free to relax, and the energy is mapped on E = −Σ J e·e over pairs of unit vectors, so a positive J favours parallel spins.", "The Curie–Weiss temperature is much rougher than an ordering temperature, and can have the wrong sign where couplings compete.", "A coupling's neighbours are the number of such pairs that an atom of its first site has, on average.", "The remaining notes are on the crystal's structure and ground state.", "r²SCAN can give a metal moments that are too large, or that the real one lacks, and can choose the wrong order."], "caution": "Some of these results are doubtful; see the notes after them.", "structure": {"cell": {"a": 5.019, "c": 3.637}, "sites": [["Y", "2e", 0, 0.5, 0.5], ["Co", "1a", 0, 0, 0], ["Ag", "1c", 0.5, 0.5, 0], ["C", "1b", 0, 0, 0.5]], "relaxed_in": "r²SCAN", "starting_structure": "a calculated one from the Open Quantum Materials Database"}, "values": {"neel_temperature_K": 304, "mean_field_temperature_K": 508, "curie_weiss_temperature_K": -419, "model_keeps_the_order": true, "magnon_bandwidth_meV": 657, "fastest_magnon_speed_km_per_s": 240, "slowest_magnon_speed_km_per_s": 120, "mean_spins_with_what_they_induce_μB": {"Co": 0.61}, "chief_couplings": [{"pair": "Co–Co", "distance_Å": 3.64, "neighbours": 2, "spins": "opposed", "J_meV": -46.5}, {"pair": "Co–Co", "distance_Å": 5.02, "neighbours": 4, "spins": "parallel", "J_meV": 9.4}, {"pair": "Co–Co", "distance_Å": 6.2, "neighbours": 8, "spins": "opposed", "J_meV": 0.9}, {"pair": "Co–Co", "distance_Å": 7.1, "neighbours": 4, "spins": "parallel", "J_meV": -5.1}, {"pair": "Co–Co", "distance_Å": 7.27, "neighbours": 2, "spins": "parallel", "J_meV": 3.2}, {"pair": "Co–Co", "distance_Å": 7.98, "neighbours": 8, "spins": "opposed", "J_meV": -2.8}]}, "ground_state": {"method": "r²SCAN", "program": "dft", "energy_above_hull_meV_per_atom": 0, "magnetic_order": "antiferromagnetic"}, "notes_on_the_results": {"notes": ["The state that began with all its spins parallel has lost its moments, and lies 36 meV per spin above this order in r²SCAN, which is far less than parallel spins do in the model. So its spins don't follow the model, and none of these values can be relied on.", "In this calculation it is a metal.", "All of one atom's couplings add up to: Co +131 meV. In such a sum each counts as positive where it favours this order. The model fades them out between 12 and 24 Å, and each sum is of the faded ones, though the chief couplings are given whole. In the model, parallel spins lie 120 meV per spin above this order, with the structure held.", "In the model this order is stable against every small turn, so no spiral, canting or other order lies lower.", "Moments this small change their size as they turn, which the model leaves out, so the temperatures may be wrong by a factor of two or more. Couplings that oppose this order cancel 30% of those that favour it. The Monte Carlo's figure is sensitive to errors in that share.", "The magnons are from linear spin-wave theory without anisotropy. The higher magnons would be broadened by the electrons' spin flips. The model holds these small moments at a fixed size, so its magnons may be far off.", "The response is on a k-mesh of 500 points, with a smearing of 0.1 eV.", "A metal's distant couplings converge slowly. In our test on 142 metals of up to 16 atoms, by the force theorem, a k-mesh 1.5 times as fine, with the couplings faded out by 36 Å, changed the mean-field temperature by a median 1%. It changed those stiffnesses and magnon speeds that we would give as values by a median 3%, and one in ten by over 14%, and it reversed the order's stability against small turns in 9 of the metals."]}, "run_times": {"this_property": ["r²SCAN single point (10 atoms, 96 k-points, spin-polarised, light settings): 13 s on 4 vCPUs (AMD EPYC).", "r²SCAN single point with exchange couplings (10 atoms, 500 k-points, spin-polarised): 8.9 min on 8 vCPUs (Intel Xeon).", "UppASD, classical Heisenberg Monte Carlo temperature scan with the model's ground state and spin waves (2 spins and 632 couplings per cell, supercells of some thousands of spins): 9.0 min on 2 vCPUs (Intel Xeon).", "Together these used 90 vCPU-minutes."]}}